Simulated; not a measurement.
{"formula": "Cs2Al2O(PO4)2", "space_group": "P-1", "property": "Seebeck coefficient against doping and temperature", "of": {"carriers": "electrons"}, "method": {"name": "Boltzmann equation at a constant relaxation time, on HSE06's bands with spin–orbit coupling, as our own script fitted them to its levels and r²SCAN's", "program": "The DFT code and BoltzTraP2 26.3.1", "known_error": "In our only tests with gaps over 1 eV in r²SCAN, on three oxides and TiCoSb, whose gaps reach 2.2 eV, it fell short of all 14 measured coefficients, typically by a third."}, "notes": ["BoltzTraP2 interpolated the bands from 228 k-points that symmetry leaves distinct, and misses further points near the edges by about 1 meV.", "Each mass is that of one parabolic band with as many electrons and the same conductivity or Seebeck coefficient.", "The values without an axis are for grains of all orientations side by side. In so low a symmetry the axes are the conductivity's principal ones, which are found anew at each doping and temperature.", "While one sign of carrier conducts, the coefficient depends on how the relaxation time changes with energy, and not on its length. The second set of values has scattering in proportion to the density of states, which in doped crystals missed measurements by more, nearly always falling short, and sometimes had the wrong sign.", "The highest power factor is sought among the dopings of 10¹⁷ to 10²¹ per cm³ that give the coefficient the carriers' own sign, and leave the Fermi level within 0.5 eV of the gap.", "Doping only moves the Fermi level in the static crystal's bands, which is crude at 10²¹ per cm³. Phonon drag and polarons are left out, and whether the crystal can be so doped or so heated isn't calculated.", "The remaining notes are on the crystal's structure and ground state.", "The gap in r²SCAN is typically 20 to 30% too narrow, by our tests."], "caution": "Some of these results are doubtful; see the notes after them.", "values": {"net_doping_per_cm3": [1e+18, 1e+19, 1e+20, 1e+21], "seebeck_coefficient_microvolt_per_K": {"300 K": [-392, -202, -63, null], "600 K": [-482, -287, -116, null], "900 K": [-536, -339, -157, null]}, "seebeck_coefficient_with_scattering_by_density_of_states_microvolt_per_K": {"300 K": [-342, -160, -41, null], "600 K": [-434, -241, -82, null], "900 K": [-486, -291, -116, null]}, "seebeck_coefficient_by_axis_microvolt_per_K": {"best conducting": {"300 K": [-392, -203, -64, null], "600 K": [-483, -288, -117, null], "900 K": [-537, -340, -158, null]}, "second": {"300 K": [-392, -203, -63, null], "600 K": [-482, -287, -116, null], "900 K": [-536, -339, -157, null]}, "third": {"300 K": [-391, -201, -63, null], "600 K": [-482, -287, -116, null], "900 K": [-535, -338, -156, null]}}, "conductivity_over_relaxation_time_1e18_per_ohm_m_s": {"300 K": [0.061, 0.61, 5.9, null], "600 K": [0.06, 0.59, 5.8, null], "900 K": [0.058, 0.58, 5.7, null]}, "conductivity_over_relaxation_time_by_axis_1e18_per_ohm_m_s": {"best conducting": {"300 K": [0.067, 0.67, 6.4, null], "600 K": [0.066, 0.65, 6.4, null], "900 K": [0.064, 0.64, 6.3, null]}, "second": {"300 K": [0.059, 0.58, 5.6, null], "600 K": [0.057, 0.57, 5.6, null], "900 K": [0.056, 0.56, 5.4, null]}, "third": {"300 K": [0.058, 0.57, 5.5, null], "600 K": [0.056, 0.56, 5.4, null], "900 K": [0.055, 0.55, 5.3, null]}}, "fermi_level_above_the_conduction_band_bottom_eV": {"300 K": [-0.05, 0.02, 0.17, null], "600 K": [-0.16, -0.03, 0.15, null], "900 K": [-0.29, -0.1, 0.13, null]}, "conductivity_mass_in_electron_masses": {"300 K": [0.46, 0.46, 0.48, null], "600 K": [0.47, 0.47, 0.49, null], "900 K": [0.48, 0.48, 0.5, null]}, "seebeck_mass_in_electron_masses": {"300 K": [0.45, 0.45, 0.47, null], "600 K": [0.46, 0.46, 0.47, null], "900 K": [0.46, 0.46, 0.47, null]}, "highest_power_factor_over_relaxation_time_1e10_W_per_m_K2_s": {"300 K": 2.8, "600 K": 7.9, "900 K": 14}, "doping_at_that_power_factor_per_cm3": {"300 K": 3e+19, "600 K": 8e+19, "900 K": 1e+20}, "seebeck_coefficient_at_that_power_factor_microvolt_per_K": {"300 K": -129, "600 K": -133, "900 K": -134}, "gap_of_these_bands_eV": 6.8}, "structure": {"cell": {"a": 4.928, "b": 7.148, "c": 8.073, "alpha": 96.43, "beta": 106.9, "gamma": 108.73}, "sites": [["Cs", "2i", 0.2278, 0.7983, 0.6504], ["Al", "2i", 0.1525, 0.2362, 0.969], ["P", "2i", 0.384, 0.6488, 0.2256], ["O", "1a", 0, 0, 0], ["O", "2i", 0.0893, 0.696, 0.2002], ["O", "2i", 0.2804, 0.4143, 0.1724], ["O", "2i", 0.4001, 0.2643, 0.5876], ["O", "2i", 0.4805, 0.2605, 0.9125]], "relaxed_in": "r²SCAN", "starting_structure": "a calculated one from the Materials Project"}, "ground_state": {"method": "r²SCAN", "program": "dft", "energy_above_hull_meV_per_atom": 0, "magnetic_order": "none"}, "notes_on_the_results": {"notes": ["The bands are r²SCAN's, corrected by a fit to HSE06's own levels at 49 k-points. Near the edges the fit misses a point that is left out of it by about 1 meV, on average.", "The bands have a gap of 6.80 eV, against a gap of 5.76 eV in r²SCAN with spin–orbit coupling.", "Within 0.3 eV of their bottom, the conduction bands have minima at Γ (one valley).", "A null Seebeck coefficient at one doping is where the Fermi level would lie over 0.5 eV beyond the gap, which wasn't calculated."]}, "run_times": {"this_property": ["r²SCAN+SOC single point with band energies, 4 runs (15 atoms, 48 k-points): from 16 s (bands at 10 k-points) to 40 s (bands at 111 k-points) on 16 vCPUs (AMD EPYC), summing to 2.0 min.", "Gaussian-process model of a hybrid's correction to the bands, 3 runs: 1 to 2 s each on 4 vCPUs (AMD EPYC), summing to 5 s.", "HSE06+SOC single point with band energies, 2 runs (15 atoms, 18 k-points, light settings): 77 s (bands at 17 k-points) and 1.7 min (bands at 22 k-points) on 16 vCPUs (AMD EPYC).", "BoltzTraP2, band interpolation and Boltzmann transport (15 atoms, 8 bands, 228 irreducible k-points): 5 s on 4 vCPUs (AMD EPYC).", "BoltzTraP2, band interpolation and search for valleys (15 atoms, 8 bands, 228 irreducible k-points): 3 s on 4 vCPUs (AMD EPYC).", "Together these used 80 vCPU-minutes."]}}